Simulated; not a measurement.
{"formula": "VNi9In2", "space_group": "P4/mmm", "property": "electric field gradients and quadrupole couplings", "method": {"name": "r²SCAN", "program": "our DFT code", "known_error": "In our tests on 74 crystals, none a known magnet or with a U, 83 quadrupole couplings lay typically 10% from the measured ones, but small ones can be far off, and in four salts with nearly degenerate d orbitals Fe's Mössbauer splittings were mostly 1.6 to 3 times too large."}, "notes": ["The gradients are for atoms at rest. Vzz is the tensor's principal value of largest size. A coupling is the size of eQVzz/h, for the isotope's tabulated quadrupole moment Q (Stone, IAEA, INDC(NDS)-0833, 2021). A site's number counts its element's sites in the structure's order.", "Spin–orbit coupling is left out, which can move the gradients at and beside In. In our tests it moved some heavy elements' by next to nothing, and Bi's in Bi₂Se₃ by over half.", "The gradient at Ni1, Ni2, Ni3 and Ni4 is less sure than the known error says. In our repeats of gradients over 0.3 × 10²¹ V/m² that passed our other checks, our DFT code's and VASP's sizes differed by over a quarter at 17 of 48 sites of Ni and 12 of 44 of Ir, against 4% of all others.", "The gradients are those of the magnetic state, whose order, uneven filling of the orbitals or slight distortion can give a site a gradient or an asymmetry that the structure's symmetry forbids. Where it makes a site's atoms differ, the largest is given. An NQR line leaves out the hyperfine field of that order, which would split it."], "caution": "Some of these results are doubtful; see the notes after them.", "values": {"sites": {"V": {"Vzz_1e21_V_per_m2": 0.7, "asymmetry": 0.0, "isotope": "51V", "quadrupole_coupling_size_MHz": 0.881, "highest_NQR_line_MHz": 0.189}, "Ni1": {"Vzz_1e21_V_per_m2": -4.11, "asymmetry": 0.0, "isotope": "61Ni", "quadrupole_coupling_size_MHz": 16.1, "highest_NQR_line_MHz": 8.06}, "Ni2": {"Vzz_1e21_V_per_m2": -1.69, "asymmetry": 0.07, "isotope": "61Ni", "quadrupole_coupling_size_MHz": 6.61, "highest_NQR_line_MHz": 3.31}, "Ni3": {"Vzz_1e21_V_per_m2": -1.74, "asymmetry": 0.0, "isotope": "61Ni", "quadrupole_coupling_size_MHz": 6.8, "highest_NQR_line_MHz": 3.4}, "Ni4": {"Vzz_1e21_V_per_m2": -3.4, "asymmetry": 0.36, "isotope": "61Ni", "quadrupole_coupling_size_MHz": 13.3, "highest_NQR_line_MHz": 6.81}, "In": {"Vzz_1e21_V_per_m2": 0.63, "asymmetry": 0.0, "Vzz_axis": "along c", "isotope": "115In", "quadrupole_coupling_size_MHz": 11.8, "highest_NQR_line_MHz": 1.96}}}, "structure": {"cell": {"a": 3.639, "c": 10.867}, "sites": [["V", "1a", 0, 0, 0], ["Ni", "1c", 0.5, 0.5, 0], ["Ni", "2e", 0, 0.5, 0.5], ["Ni", "2h", 0.5, 0.5, 0.3274], ["Ni", "4i", 0, 0.5, 0.1508], ["In", "2g", 0, 0, 0.3279]], "relaxed_in": "r²SCAN", "starting_structure": "a guess, made by putting other elements into another crystal's structure, and relaxing or resizing it with learned potentials"}, "ground_state": {"method": "r²SCAN", "program": "our DFT code", "energy_above_hull_meV_per_atom": 27, "magnetic_order": "ferromagnetic", "kind_of_order_is_decided_in_this_method": false}, "notes_on_the_results": {"notes": ["At In, a coarser mesh of k-points changes the gradient by 6%.", "By Löwdin's projections, In's p orbital along the axis of Vzz holds 0.89 electrons, and the two across it 0.85 each on average. These counts move charge from anions to cations, so they compare only between sites with like neighbours, and to about 0.03 electron. In our tests an imbalance of under 0.2 electron followed the gradient poorly.", "At V, Ni1, Ni2, Ni3 and Ni4, a coarser mesh of k-points may change the gradient by up to a quarter, or by 0.04 × 10²¹ V/m² where it is small.", "The remaining notes are on the crystal's structure and ground state.", "The magnetic order is undecided, since the lowest states are too close to rank with confidence. DFT often gives a metal weak moments that the real one lacks, so this one's may not be real."]}, "run_times": {"this_property": ["Our DFT code, r²SCAN single point with electric field gradients, 2 runs (12 atoms, spin-polarised): 44 s (588 k-points) and 73 s (1,296 k-points) on 16 vCPUs (AMD EPYC).", "Our DFT code, r²SCAN single point (12 atoms, 784 k-points, spin-polarised): 71 s on 16 vCPUs (AMD EPYC).", "Together these used 50 vCPU-minutes."]}}